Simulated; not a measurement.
{"formula": "CsSmSiS4", "space_group": "P2_12_12_1", "property": "point defect", "of": {"defect": "Si vacancy"}, "method": {"name": "r²SCAN+rVV10 supercell at one k-point, searched from several starting structures in PBEsol, corrected for its size, and set against HSE06's band edges", "program": "VASP 6.6.1, with our DFT code for the band edges and the permittivity, and pydefect 0.10.1 for the correction"}, "notes": ["Charges from +2 to −4 were calculated, in a supercell of 112 atoms whose images lie 13.4 Å apart. There, at one mean-value k-point, away from Γ, VASP relaxed 54 defect structures with PBEsol, and then, with r²SCAN+rVV10, the best at each charge that the defect held. A relaxation stops, often at its first step in the second functional, once it is predicted to gain under 4 meV more in the first or 8 meV in the second, and that gain is counted. One that runs out of steps may have up to 50 meV left. The size correction (after Kumagai and Oba) uses a static permittivity of 6.3 to 11.0 by axis.", "The competing phases have Sm only as trivalent, so a real phase with another valence could raise the defect's least cost.", "At a charge of −2 or above, the vacancy's holes can bond the anions around it in many ways. So further starting structures brought those anions together, or moved one towards the empty site. The most promising new structures, if any, were also relaxed in r²SCAN+rVV10, and count where it finds them clearly lower. A still lower one isn't ruled out.", "The remaining notes are on the crystal's structure and ground state.", "Sm is calculated as trivalent, with its 4f electrons held in the core, so their moment and levels are left out. Its PAW file is pslibrary's, regenerated with an added f projector that was set by agreement with VASP.", "Sm's empty 4f level may really lie below the conduction band, and narrow the gap.", "The gap in r²SCAN+rVV10 is usually too narrow, unless a real 4f level lies inside it."], "caution": "Some of these results are doubtful; see the notes after them.", "structure": {"cell": {"a": 6.378, "b": 6.708, "c": 17.629}, "sites": [["Cs", "4a", -0.0032, 0.0098, 0.0325], ["Sm", "4a", 0.2069, 0.5164, 0.728], ["Si", "4a", 0.2109, 0.0182, 0.3353], ["S", "4a", 0.0517, 0.5147, 0.0933], ["S", "4a", 0.0698, 0.7489, 0.8564], ["S", "4a", 0.1061, 0.246, 0.8482], ["S", "4a", 0.1181, 0.0651, 0.221]], "relaxed_in": "r²SCAN+rVV10", "starting_structure": "a measured one from the Crystallography Open Database"}, "values": {"host_band_gap_eV": 3.82, "stable_charges": [2, 0, -2, -4], "transition_levels": [{"charges": "+2/0", "above_valence_band_eV": 1.16, "below_conduction_band_eV": 2.66}, {"charges": "0/-2", "above_valence_band_eV": 2.24, "below_conduction_band_eV": 1.58}, {"charges": "-2/-4", "above_valence_band_eV": 3.3, "below_conduction_band_eV": 0.52}], "formation_energy_with_fermi_level_at_valence_band_top_eV": {"+2": -0.77, "+1": 0.59, "0": 1.55, "-1": 4.02, "-2": 6.03, "-3": 9.61, "-4": 12.62}, "formation_energy_with_fermi_level_in_mid_gap_eV": 1.55, "growth_for_these_energies": {"favours_the_defect": "most", "chemical_potentials_from_elements_at_0_K_eV": {"Si": -3.01}, "in_equilibrium_with": ["solid Cs₂S₅ from the Materials Project", "solid Sm₁₀S₁₉ from the Materials Project", "solid CsSmS₂ from the Materials Project"]}, "opposite_growth": {"chemical_potentials_from_elements_at_0_K_eV": {"Si": 0.0}, "in_equilibrium_with": ["elemental Si"], "adds_to_formation_energy_eV": 3.01}, "capture_of_a_carrier": {"charge_before": -2, "captures": "hole", "zero_phonon_line_eV": 2.01, "relaxation_energy_eV": 0.57, "mean_phonon_energy_meV": 23, "huang_rhys_factor": 24.5, "classical_barrier_to_nonradiative_capture_eV": 0.92, "emission_peak_if_radiative_eV": 1.44, "emission_width_at_300_K_eV": 0.42}}, "ground_state": {"method": "r²SCAN+rVV10", "program": "our DFT code", "energy_above_hull_meV_per_atom": 0, "magnetic_order_without_4f_moments": "none"}, "notes_on_the_results": {"notes": ["Aligned by the mean electrostatic potential, HSE06's valence-band top lies 0.41 eV below r²SCAN+rVV10's, and its conduction-band bottom 0.23 eV above r²SCAN+rVV10's, whose gap is 3.17 eV with the supercell's settings. The 4f electrons of Sm are held in the core, so any band edge, level or trapping that they would bring is left out. Unless it is said below, a deep level stays put while those edges move, so its depth changes by that edge's shift.", "The level (+2/0) takes more than one electron at once (negative U), and there the charge +1 lies 0.20 eV higher. The level (0/−2) takes more than one electron at once (negative U), and there the charge −1 lies 0.23 eV higher. The level (−2/−4) takes more than one electron at once (negative U), and there the charge −3 lies 0.28 eV higher.", "At a charge of −4, its 4 nearest S (at first 2.10 to 2.13 Å away) move by up to 0.5 Å outwards and 0.1 Å inwards. At a charge of −2, its 4 nearest S (at first 2.10 to 2.13 Å away) move by up to 0.4 Å outwards and 0.4 Å inwards, and two S have formed a bond of 2.08 Å. At a charge of 0, one S atom nearby moves 1.0 Å, and then has 1 S at 2.10 Å, while 3 other S atoms move 0.5 to 0.8 Å, and 4 atoms have between them formed 2 S–S bonds of 2.09 Å. At a charge of +2, one S atom nearby moves 1.8 Å, into the empty site, and then has 3 S at 2.03 to 2.07 Å.", "At a charge of −2 the defect can capture a hole from the valence-band top, which frees 2.01 eV. The atoms then move, by 8.4 amu^½ Å in mass-weighted distance, and give 0.57 eV to phonons, so the emission peaks at 1.44 eV. Of that relaxation, 0.15 eV is the correction for the cell's size, mostly for the ions' polarisation beyond it. The motion and its forces are only those within the cell. By the forces that set off that motion, the phonons' mean energy is 23 meV, and so the Huang–Rhys factor is 25. That makes the band 0.27 eV wide at half its height in the cold, and 0.42 eV at 300 K. The two states' parabolas cross 0.92 eV up, which is the classical barrier to capture without light. Any error in HSE06's gap passes into these energies. This capture is at the level (−1/−2), 2.01 eV above the valence-band top and 1.81 eV below the conduction-band bottom. That isn't among the levels above, since the state at a charge of −1 misses being stable by 0.23 eV where it comes nearest. In that state, with one unpaired electron and 88% of the atoms' spin on two S, its 4 nearest S (at first 2.10 to 2.13 Å away) move by up to 0.4 Å inwards, and two S have formed a bond of 2.08 Å. Stiff modes rule the phonons' mean energy, so the Huang–Rhys factor is a lower bound. The hole is taken from its band's edge, though by this method it first traps itself in this crystal, by 0.36 eV, which would lower the zero-phonon line by as much. In our tests in GaN, this method's emission peaks were 0.15 to 0.9 eV too low.", "With the Fermi level less than 0.38 eV above the valence-band top, or less than 0.80 eV below the conduction-band bottom, its energy is below zero, so it would form until it had pushed the Fermi level back.", "The size correction reaches 2.6 eV, so the energy at a charge of −4 is less sure. At a charge of +2 it has in effect become S on Si's site beside a vacancy of S. No barrier to that change was calculated, so a plain vacancy may persist, with other levels. Only the nearest neighbours are listed, so longer bonds may be left out. HSE06 often makes so wide a gap too narrow, by a few tenths of an eV or, in the widest, by over 2 eV, so levels may lie further from one edge or both than is given, and one just inside the true gap may be missed. The edges' error also passes into the formation energies of charged states, and of those with a shallow or localised carrier."], "on_the_method": {"known_error": "This sort of defect wasn't checked systematically, but donors' levels deeper than 0.1 eV were 0.4 eV from measured ones on average, and anion vacancies' 0.6 eV; formation energies were 0.5 eV off for Schottky and Frenkel pairs, nearly all in halides, and a like calculation of neutral oxygen vacancies was 0.8 eV off."}}, "run_times": {"this_property": ["Our DFT code, r²SCAN single point, 2 runs (28 atoms): 24 s (12 k-points) and 89 s (60 k-points) on 4 vCPUs (Intel Xeon).", "Our DFT code, r²SCAN single point with band energies, 3 runs (28 atoms): from 26 s (12 k-points, bands at 13 k-points) to 70 s (36 k-points, bands at 4 k-points) on 4 vCPUs, summing to 2.3 min.", "Our DFT code, HSE06 single point with band energies (28 atoms, 8 k-points, bands at 2 k-points): 3.4 min on 32 vCPUs (Intel Xeon).", "Our DFT code, r²SCAN DFPT Γ-point phonons, permittivity and Born charges with their ground state (28 atoms, 12 k-points, 72-point k-mesh for the field's response in a reduced basis): 9.1 min on 16 vCPUs (AMD EPYC).", "pydefect, finite-size charge corrections, 48 runs: 2 to 3 s each on 4 vCPUs (AMD EPYC), summing to 2.0 min.", "Its runs, timed or not, include those on the perfect crystal, and any on an element, but not those behind its hull of competing phases."]}}